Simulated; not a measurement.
{"material": "amorphous Y₀.₆Al₀.₄O₁.₅ on 4H-SiC", "family": "amorphous insulators on GaN and silicon carbide", "design": {"channel": "4H-SiC", "host": "Y", "guest": "Al", "share": 0.4, "nitrogen": 0}, "what": "one periodic stack of amorphous Y₀.₆Al₀.₄O₁.₅ and 4H-SiC(0001), with two interfaces", "formula": "Al16Y24C120H24O72Si120", "method": "Quenched from the melt with the learned potential PET-MAD, and partly relaxed in r²SCAN with the channel's inner planes held. The barriers use this stack's line-up, HSE06 edges for the channel, and dielectric-dependent PBE0 edges for the vibrating glass. The channel is two mirrored halves, whose backs are capped with hydrogen and face each other across a gap.", "check_against_measurements": {"summary": "Barriers for holes were compared with 18 photoemission values from three groups, mostly of simple oxides on GaN. A change of insulator within one group's values was 0.63 eV off, against 1.03 eV for predicting no change, but among the metal oxides alone it was hardly better than predicting no change. Barriers for electrons failed the same check (1.6 eV off, no better than no change), and oxynitrides, the interface's own dipole and the other properties are unchecked.", "properties": {"barrier for holes": {"bar": "missed, with an error in a change of 0.63 eV, where 0.5 was allowed and predicting no change gives 1.03", "least_change_taken_as_resolved": "0.65 eV"}}, "failed": {"barrier for electrons": "an error in a change of 1.63 eV, against a bar of 0.50 and 1.60 for predicting no change"}}, "known_limit": "Against 12 measured cases on GaN and SiC, ten of this method's conduction edges were within about 0.8 eV, as often high as low. MgO's was about 3 eV too low, and that of an oxide of Al and Ti 1.5 eV too high. So a change in the barrier for electrons between insulators was no better than predicting none.", "caveats": ["By our own rule, a cell is partly crystallised if its cations' strongest Bragg peak is over half a perfect crystal's. Glassy ones have 0.15 to 0.4 of it, and some lie between.", "The hybrid's gaps of these glasses can miss those of real films by about 2 eV either way. Silica's is 9.9 eV against a measured 8.9 (Afanas'ev and Stesmans, 2000), and MgO's barriers on GaN are 2.3 eV for holes and 0.1 for electrons, against a measured 1.2 and 2.8 (Supardan and colleagues, 2019)."], "quench_ps": 13.8, "partly_crystallised": false, "strongest_bragg_peak_of_the_cations": 0.18, "barriers_ev": {"electrons": 0.933, "holes": 2.136}, "r2scan_gap_at_one_k_point_ev": 3.074, "largest_force_left_ev_angstrom": 0.043, "structure_from_learned_potential": {"lattice_angstrom": [[9.228, 5.328, 0.0], [-9.228, 5.328, 0.0], [0.0, 0.0, 45.256]], "sites_fractional": [["Si", 0.9975, 0.5033, 0.6067], ["Si", 0.1661, 0.8353, 0.6079], ["Si", 0.9988, 0.0025, 0.6055], ["Si", 0.1674, 0.3369, 0.6034], ["Si", 0.3277, 0.6671, 0.6069], ["Si", 0.3339, 0.1706, 0.6053], ["Si", 0.5006, 0.503, 0.6048], ["Si", 0.6658, 0.8332, 0.6055], ["Si", 0.5013, 0.0017, 0.6076], ["Si", 0.6675, 0.3351, 0.6061], ["Si", 0.83, 0.6651, 0.605], ["Si", 0.835, 0.169, 0.6037], ["C", 0.1642, 0.6693, 0.5923], ["C", 0.3341, 0.0025, 0.5934], ["C", 0.1661, 0.168, 0.5914], ["C", 0.3329, 0.5031, 0.5916], ["C", 0.4978, 0.834, 0.5929], ["C", 0.5007, 0.335, 0.5916], ["C", 0.6654, 0.6679, 0.591], ["C", 0.8327, 0.0006, 0.5913], ["C", 0.6663, 0.1671, 0.5923], ["C", 0.8318, 0.5, 0.5913], ["C", 0.9997, 0.8357, 0.5929], ["C", 0.001, 0.3372, 0.5915], ["Si", 0.1661, 0.6674, 0.5505], ["Si", 0.3336, 0.0, 0.5507], ["Si", 0.1665, 0.1665, 0.5495], ["Si", 0.3332, 0.5009, 0.5498], ["Si", 0.4992, 0.8335, 0.5506], ["Si", 0.5004, 0.3336, 0.5499], ["Si", 0.6663, 0.6667, 0.5497], ["Si", 0.8331, 0.9997, 0.5496], ["Si", 0.6661, 0.1664, 0.5501], ["Si", 0.8331, 0.4999, 0.5499], ["Si", 0.0002, 0.8337, 0.5504], ["Si", 0.0004, 0.3346, 0.5496], ["C", 0.1667, 0.5, 0.5361], ["C", 0.3333, 0.8333, 0.5361], ["C", 0.1667, 1.0, 0.5361], ["C", 0.3333, 0.3333, 0.5361], ["C", 0.5, 0.6667, 0.5361], ["C", 0.5, 0.1667, 0.5361], ["C", 0.6667, 0.5, 0.5361], ["C", 0.8333, 0.8333, 0.5361], ["C", 0.6667, 1.0, 0.5361], ["C", 0.8333, 0.3333, 0.5361], ["C", 0.0, 0.6667, 0.5361], ["C", 0.0, 0.1667, 0.5361], ["Si", 0.1667, 0.5, 0.4943], ["Si", 0.3333, 0.8333, 0.4943], ["Si", 0.1667, 1.0, 0.4943], ["Si", 0.3333, 0.3333, 0.4943], ["Si", 0.5, 0.6667, 0.4943], ["Si", 0.5, 0.1667, 0.4943], ["Si", 0.6667, 0.5, 0.4943], ["Si", 0.8333, 0.8333, 0.4943], ["Si", 0.6667, 1.0, 0.4943], ["Si", 0.8333, 0.3333, 0.4943], ["Si", 0.0, 0.6667, 0.4943], ["Si", 0.0, 0.1667, 0.4943], ["C", 0.1667, 0.6667, 0.4803], ["C", 0.3333, 0.0, 0.4803], ["C", 0.1667, 0.1667, 0.4803], ["C", 0.3333, 0.5, 0.4803], ["C", 0.5, 0.8333, 0.4803], ["C", 0.5, 0.3333, 0.4803], ["C", 0.6667, 0.6667, 0.4803], ["C", 0.8333, 0.0, 0.4803], ["C", 0.6667, 0.1667, 0.4803], ["C", 0.8333, 0.5, 0.4803], ["C", 0.0, 0.8333, 0.4803], ["C", 0.0, 0.3333, 0.4803], ["Si", 0.1667, 0.6667, 0.4386], ["Si", 0.3333, 0.0, 0.4386], ["Si", 0.1667, 0.1667, 0.4386], ["Si", 0.3333, 0.5, 0.4386], ["Si", 0.5, 0.8333, 0.4386], ["Si", 0.5, 0.3333, 0.4386], ["Si", 0.6667, 0.6667, 0.4386], ["Si", 0.8333, 0.0, 0.4386], ["Si", 0.6667, 0.1667, 0.4386], ["Si", 0.8333, 0.5, 0.4386], ["Si", 0.0, 0.8333, 0.4386], ["Si", 0.0, 0.3333, 0.4386], ["C", 1.0, 0.5, 0.4248], ["C", 0.1667, 0.8333, 0.4248], ["C", 0.0, 0.0, 0.4248], ["C", 0.1667, 0.3333, 0.4248], ["C", 0.3333, 0.6667, 0.4248], ["C", 0.3333, 0.1667, 0.4248], ["C", 0.5, 0.5, 0.4248], ["C", 0.6667, 0.8333, 0.4248], ["C", 0.5, 1.0, 0.4248], ["C", 0.6667, 0.3333, 0.4248], ["C", 0.8333, 0.6667, 0.4248], ["C", 0.8333, 0.1667, 0.4248], ["Si", 1.0, 0.5, 0.383], ["Si", 0.1667, 0.8333, 0.383], ["Si", 0.0, 0.0, 0.383], ["Si", 0.1667, 0.3333, 0.383], ["Si", 0.3333, 0.6667, 0.383], ["Si", 0.3333, 0.1667, 0.383], ["Si", 0.5, 0.5, 0.383], ["Si", 0.6667, 0.8333, 0.383], ["Si", 0.5, 1.0, 0.383], ["Si", 0.6667, 0.3333, 0.383], ["Si", 0.8333, 0.6667, 0.383], ["Si", 0.8333, 0.1667, 0.383], ["C", 0.1667, 0.6667, 0.3691], ["C", 0.3333, 0.0, 0.3691], ["C", 0.1667, 0.1667, 0.3691], ["C", 0.3333, 0.5, 0.3691], ["C", 0.5, 0.8333, 0.3691], ["C", 0.5, 0.3333, 0.3691], ["C", 0.6667, 0.6667, 0.3691], ["C", 0.8333, 0.0, 0.3691], ["C", 0.6667, 0.1667, 0.3691], ["C", 0.8333, 0.5, 0.3691], ["C", 0.0, 0.8333, 0.3691], ["C", 0.0, 0.3333, 0.3691], ["H", 0.1667, 0.6667, 0.3454], ["H", 0.3333, 0.0, 0.3454], ["H", 0.1667, 0.1667, 0.3454], ["H", 0.3333, 0.5, 0.3454], ["H", 0.5, 0.8333, 0.3454], ["H", 0.5, 0.3333, 0.3454], ["H", 0.6667, 0.6667, 0.3454], ["H", 0.8333, 0.0, 0.3454], ["H", 0.6667, 0.1667, 0.3454], ["H", 0.8333, 0.5, 0.3454], ["H", 0.0, 0.8333, 0.3454], ["H", 0.0, 0.3333, 0.3454], ["Si", 0.994, 0.5027, 0.9974], ["Si", 0.1681, 0.8396, 0.0006], ["Si", 0.001, 0.0016, 0.9999], ["Si", 0.1628, 0.333, 0.9986], ["Si", 0.3307, 0.6705, 0.9987], ["Si", 0.3353, 0.1762, 0.0008], ["Si", 0.4992, 0.505, 0.0027], ["Si", 0.6667, 0.839, 0.9996], ["Si", 0.5012, 0.0069, 0.9998], ["Si", 0.6679, 0.3438, 0.9987], ["Si", 0.8331, 0.6725, 0.9997], ["Si", 0.8309, 0.1691, 0.0009], ["C", 0.1634, 0.6689, 0.0125], ["C", 0.3351, 0.0064, 0.014], ["C", 0.1659, 0.17, 0.0138], ["C", 0.3285, 0.5014, 0.0131], ["C", 0.4994, 0.8382, 0.0129], ["C", 0.5012, 0.3387, 0.0145], ["C", 0.6674, 0.6731, 0.0144], ["C", 0.8338, 0.0028, 0.0139], ["C", 0.6663, 0.1732, 0.0131], ["C", 0.8332, 0.5063, 0.0136], ["C", 0.0003, 0.8364, 0.0137], ["C", 0.9992, 0.3376, 0.0126], ["Si", 0.1656, 0.6665, 0.055], ["Si", 0.3338, 0.001, 0.0558], ["Si", 0.1664, 0.1674, 0.0556], ["Si", 0.3316, 0.4998, 0.0554], ["Si", 0.4999, 0.8342, 0.0552], ["Si", 0.5006, 0.334, 0.056], ["Si", 0.6673, 0.668, 0.0559], ["Si", 0.8334, 0.0002, 0.0557], ["Si", 0.6666, 0.1679, 0.0554], ["Si", 0.8335, 0.5011, 0.0553], ["Si", 0.9999, 0.8336, 0.0557], ["Si", 0.0002, 0.3345, 0.0551], ["C", 0.1667, 0.5, 0.0694], ["C", 0.3333, 0.8333, 0.0694], ["C", 0.1667, 1.0, 0.0694], ["C", 0.3333, 0.3333, 0.0694], ["C", 0.5, 0.6667, 0.0694], ["C", 0.5, 0.1667, 0.0694], ["C", 0.6667, 0.5, 0.0694], ["C", 0.8333, 0.8333, 0.0694], ["C", 0.6667, 1.0, 0.0694], ["C", 0.8333, 0.3333, 0.0694], ["C", 0.0, 0.6667, 0.0694], ["C", 0.0, 0.1667, 0.0694], ["Si", 0.1667, 0.5, 0.1113], ["Si", 0.3333, 0.8333, 0.1113], ["Si", 0.1667, 1.0, 0.1113], ["Si", 0.3333, 0.3333, 0.1113], ["Si", 0.5, 0.6667, 0.1113], ["Si", 0.5, 0.1667, 0.1113], ["Si", 0.6667, 0.5, 0.1113], ["Si", 0.8333, 0.8333, 0.1113], ["Si", 0.6667, 1.0, 0.1113], ["Si", 0.8333, 0.3333, 0.1113], ["Si", 0.0, 0.6667, 0.1113], ["Si", 0.0, 0.1667, 0.1113], ["C", 0.1667, 0.6667, 0.1252], ["C", 0.3333, 0.0, 0.1252], ["C", 0.1667, 0.1667, 0.1252], ["C", 0.3333, 0.5, 0.1252], ["C", 0.5, 0.8333, 0.1252], ["C", 0.5, 0.3333, 0.1252], ["C", 0.6667, 0.6667, 0.1252], ["C", 0.8333, 0.0, 0.1252], ["C", 0.6667, 0.1667, 0.1252], ["C", 0.8333, 0.5, 0.1252], ["C", 0.0, 0.8333, 0.1252], ["C", 0.0, 0.3333, 0.1252], ["Si", 0.1667, 0.6667, 0.1669], ["Si", 0.3333, 0.0, 0.1669], ["Si", 0.1667, 0.1667, 0.1669], ["Si", 0.3333, 0.5, 0.1669], ["Si", 0.5, 0.8333, 0.1669], ["Si", 0.5, 0.3333, 0.1669], ["Si", 0.6667, 0.6667, 0.1669], ["Si", 0.8333, 0.0, 0.1669], ["Si", 0.6667, 0.1667, 0.1669], ["Si", 0.8333, 0.5, 0.1669], ["Si", 0.0, 0.8333, 0.1669], ["Si", 0.0, 0.3333, 0.1669], ["C", 1.0, 0.5, 0.1807], ["C", 0.1667, 0.8333, 0.1807], ["C", 0.0, 0.0, 0.1807], ["C", 0.1667, 0.3333, 0.1807], ["C", 0.3333, 0.6667, 0.1807], ["C", 0.3333, 0.1667, 0.1807], ["C", 0.5, 0.5, 0.1807], ["C", 0.6667, 0.8333, 0.1807], ["C", 0.5, 1.0, 0.1807], ["C", 0.6667, 0.3333, 0.1807], ["C", 0.8333, 0.6667, 0.1807], ["C", 0.8333, 0.1667, 0.1807], ["Si", 1.0, 0.5, 0.2225], ["Si", 0.1667, 0.8333, 0.2225], ["Si", 0.0, 0.0, 0.2225], ["Si", 0.1667, 0.3333, 0.2225], ["Si", 0.3333, 0.6667, 0.2225], ["Si", 0.3333, 0.1667, 0.2225], ["Si", 0.5, 0.5, 0.2225], ["Si", 0.6667, 0.8333, 0.2225], ["Si", 0.5, 1.0, 0.2225], ["Si", 0.6667, 0.3333, 0.2225], ["Si", 0.8333, 0.6667, 0.2225], ["Si", 0.8333, 0.1667, 0.2225], ["C", 0.1667, 0.6667, 0.2365], ["C", 0.3333, 0.0, 0.2365], ["C", 0.1667, 0.1667, 0.2365], ["C", 0.3333, 0.5, 0.2365], ["C", 0.5, 0.8333, 0.2365], ["C", 0.5, 0.3333, 0.2365], ["C", 0.6667, 0.6667, 0.2365], ["C", 0.8333, 0.0, 0.2365], ["C", 0.6667, 0.1667, 0.2365], ["C", 0.8333, 0.5, 0.2365], ["C", 0.0, 0.8333, 0.2365], ["C", 0.0, 0.3333, 0.2365], ["H", 0.1667, 0.6667, 0.2601], ["H", 0.3333, 0.0, 0.2601], ["H", 0.1667, 0.1667, 0.2601], ["H", 0.3333, 0.5, 0.2601], ["H", 0.5, 0.8333, 0.2601], ["H", 0.5, 0.3333, 0.2601], ["H", 0.6667, 0.6667, 0.2601], ["H", 0.8333, 0.0, 0.2601], ["H", 0.6667, 0.1667, 0.2601], ["H", 0.8333, 0.5, 0.2601], ["H", 0.0, 0.8333, 0.2601], ["H", 0.0, 0.3333, 0.2601], ["O", 0.5107, 0.5122, 0.7454], ["O", 0.2872, 0.0028, 0.914], ["Y", 0.7997, 0.5129, 0.8029], ["Y", 0.3175, 0.0898, 0.8699], ["Al", 0.3391, 0.3468, 0.6568], ["O", 0.2937, 0.5325, 0.9083], ["O", 0.0965, 0.6308, 0.7312], ["Y", 0.6531, 0.5037, 0.8795], ["Y", 0.9816, 0.1563, 0.7924], ["O", 0.9807, 0.3582, 0.8714], ["O", 0.8191, 0.6585, 0.6406], ["O", 0.3437, 0.182, 0.9643], ["Al", 0.8204, 0.4369, 0.9371], ["Al", 0.9816, 0.1484, 0.9489], ["O", 0.3016, 0.62, 0.786], ["Y", 0.3587, 0.4301, 0.7843], ["O", 0.1911, 0.0462, 0.8245], ["Y", 0.0423, 0.5933, 0.8715], ["O", 0.9474, 0.7079, 0.6923], ["Al", 0.6596, 0.6707, 0.9496], ["O", 0.5083, 0.5172, 0.9667], ["O", 0.2252, 0.6181, 0.8429], ["O", 0.4715, 0.831, 0.9089], ["O", 0.6708, 0.8316, 0.6414], ["O", 0.4282, 0.3154, 0.8888], ["Y", 0.4298, 0.6756, 0.8719], ["O", 0.3166, 0.6622, 0.6429], ["O", 0.1274, 0.3282, 0.7571], ["O", 0.5833, 0.6279, 0.8554], ["O", 0.916, 0.9339, 0.7163], ["O", 0.7275, 0.1022, 0.8684], ["Al", 0.0291, 0.8995, 0.8435], ["O", 0.7251, 0.3489, 0.7655], ["O", 0.064, 0.9881, 0.8803], ["O", 0.669, 0.8201, 0.7713], ["O", 0.878, 0.721, 0.8341], ["Al", 0.7944, 0.2911, 0.8749], ["O", 0.9924, 0.4846, 0.7969], ["O", 0.8477, 0.3839, 0.7004], ["Al", 0.1558, 0.5057, 0.8107], ["O", 0.9924, 0.191, 0.6951], ["O", 0.3415, 0.3605, 0.695], ["O", 0.5103, 0.9785, 0.7587], ["O", 0.8357, 0.669, 0.7632], ["O", 0.5934, 0.6011, 0.9153], ["O", 0.9172, 0.9928, 0.8323], ["Y", 0.3048, 0.8374, 0.8195], ["O", 0.1699, 0.3245, 0.6416], ["Y", 0.7482, 0.5001, 0.6779], ["Y", 0.3694, 0.3988, 0.9283], ["O", 0.5343, 0.1959, 0.6996], ["O", 0.8251, 0.6848, 0.963], ["Y", 0.705, 0.7829, 0.822], ["O", 0.4956, 0.0174, 0.9626], ["O", 0.9962, 0.0205, 0.6427], ["O", 0.9725, 0.4963, 0.9615], ["O", 0.8987, 0.0928, 0.9148], ["O", 0.1578, 0.6993, 0.9116], ["O", 0.1616, 0.3429, 0.8167], ["O", 0.1836, 0.8676, 0.9644], ["Al", 0.6172, 0.0315, 0.8367], ["O", 0.1511, 0.8237, 0.8535], ["O", 0.4869, 0.4915, 0.6408], ["Y", 0.8347, 0.8233, 0.673], ["O", 0.6699, 0.3314, 0.6422], ["O", 0.7328, 0.0733, 0.8054], ["Y", 0.1624, 0.185, 0.727], ["Al", 0.4722, 0.5362, 0.7094], ["Y", 0.0512, 0.8227, 0.9227], ["Al", 0.3055, 0.6891, 0.9263], ["Y", 0.0269, 0.8169, 0.7374], ["O", 0.9911, 0.5034, 0.6424], ["O", 0.7421, 0.2807, 0.9124], ["Al", 0.8446, 0.0478, 0.7163], ["O", 0.6751, 0.3613, 0.9631], ["O", 0.0031, 0.0064, 0.9634], ["Al", 0.6648, 0.6526, 0.7633], ["O", 0.8548, 0.177, 0.6402], ["O", 0.3256, 0.8377, 0.6955], ["Y", 0.6644, 0.0347, 0.9252], ["O", 0.06, 0.0311, 0.7685], ["O", 0.8314, 0.1563, 0.9646], ["O", 0.4044, 0.6531, 0.7114], ["O", 0.7625, 0.4067, 0.8517], ["Y", 0.9426, 0.4043, 0.7453], ["O", 0.6024, 0.5621, 0.7984], ["O", 0.8274, 0.1185, 0.7502], ["Y", 0.7056, 0.1864, 0.6746], ["Y", 0.521, 0.1894, 0.7475], ["Y", 0.3312, 0.0264, 0.6768], ["Al", 0.2135, 0.0448, 0.7862], ["Y", 0.1138, 0.6532, 0.6777], ["O", 0.2214, 0.0259, 0.7165], ["Y", 0.9737, 0.1435, 0.8702], ["O", 0.3279, 0.6714, 0.9634], ["O", 0.525, 0.8407, 0.835], ["O", 0.8654, 0.5778, 0.9084], ["Y", 0.4927, 0.8027, 0.6732], ["O", 0.1711, 0.8425, 0.6441], ["O", 0.6933, 0.9859, 0.6942], ["Al", 0.6695, 0.9881, 0.7706], ["O", 0.509, 0.0071, 0.6445], ["O", 0.6422, 0.626, 0.6922], ["O", 0.349, 0.2162, 0.7712], ["O", 0.3293, 0.1864, 0.6422], ["Al", 0.3421, 0.0278, 0.9499], ["O", 0.1477, 0.3067, 0.9614], ["O", 0.465, 0.0542, 0.8388], ["Al", 0.005, 0.1819, 0.6571], ["O", 0.2197, 0.8851, 0.7767], ["O", 0.6665, 0.8321, 0.9628], ["Y", 0.324, 0.753, 0.7437]]}, "structure_after_r2scan": {"lattice_angstrom": [[9.228, 5.328, 0.0], [-9.228, 5.328, 0.0], [0.0, 0.0, 45.256]], "sites_fractional": [["Si", 0.9974, 0.5002, 0.6068], ["Si", 0.1672, 0.8319, 0.6079], ["Si", 0.9992, 0.9989, 0.6054], ["Si", 0.1681, 0.3335, 0.6037], ["Si", 0.3281, 0.6634, 0.6067], ["Si", 0.3343, 0.1665, 0.6053], ["Si", 0.5004, 0.4997, 0.6049], ["Si", 0.6675, 0.8296, 0.6055], ["Si", 0.5026, 0.9979, 0.6075], ["Si", 0.6678, 0.3311, 0.6063], ["Si", 0.8306, 0.6617, 0.6048], ["Si", 0.8364, 0.1661, 0.6039], ["C", 0.1646, 0.6661, 0.5923], ["C", 0.3351, 0.9994, 0.5934], ["C", 0.1666, 0.165, 0.5915], ["C", 0.333, 0.4999, 0.5916], ["C", 0.4989, 0.8306, 0.5929], ["C", 0.5011, 0.3321, 0.5919], ["C", 0.6658, 0.6644, 0.591], ["C", 0.8334, 0.998, 0.5913], ["C", 0.6675, 0.1643, 0.5924], ["C", 0.8319, 0.4968, 0.5914], ["C", 0.0004, 0.8326, 0.5929], ["C", 0.002, 0.3348, 0.5917], ["Si", 0.166, 0.6667, 0.5505], ["Si", 0.3338, 0.9996, 0.5507], ["Si", 0.1665, 0.166, 0.5497], ["Si", 0.3331, 0.5003, 0.5498], ["Si", 0.4995, 0.8329, 0.5506], ["Si", 0.5006, 0.3332, 0.5501], ["Si", 0.6662, 0.666, 0.5497], ["Si", 0.8331, 0.9992, 0.5497], ["Si", 0.6664, 0.166, 0.5502], ["Si", 0.833, 0.4992, 0.55], ["Si", 0.0003, 0.8332, 0.5505], ["Si", 0.0006, 0.3343, 0.5498], ["C", 0.1667, 0.5, 0.5361], ["C", 0.3333, 0.8333, 0.5361], ["C", 0.1667, 1.0, 0.5361], ["C", 0.3333, 0.3333, 0.5361], ["C", 0.5, 0.6667, 0.5361], ["C", 0.5, 0.1667, 0.5361], ["C", 0.6667, 0.5, 0.5361], ["C", 0.8333, 0.8333, 0.5361], ["C", 0.6667, 1.0, 0.5361], ["C", 0.8333, 0.3333, 0.5361], ["C", 0.0, 0.6667, 0.5361], ["C", 0.0, 0.1667, 0.5361], ["Si", 0.1667, 0.5, 0.4943], ["Si", 0.3333, 0.8333, 0.4943], ["Si", 0.1667, 1.0, 0.4943], ["Si", 0.3333, 0.3333, 0.4943], ["Si", 0.5, 0.6667, 0.4943], ["Si", 0.5, 0.1667, 0.4943], ["Si", 0.6667, 0.5, 0.4943], ["Si", 0.8333, 0.8333, 0.4943], ["Si", 0.6667, 1.0, 0.4943], ["Si", 0.8333, 0.3333, 0.4943], ["Si", 0.0, 0.6667, 0.4943], ["Si", 0.0, 0.1667, 0.4943], ["C", 0.1667, 0.6667, 0.4803], ["C", 0.3333, 0.0, 0.4803], ["C", 0.1667, 0.1667, 0.4803], ["C", 0.3333, 0.5, 0.4803], ["C", 0.5, 0.8333, 0.4803], ["C", 0.5, 0.3333, 0.4803], ["C", 0.6667, 0.6667, 0.4803], ["C", 0.8333, 0.0, 0.4803], ["C", 0.6667, 0.1667, 0.4803], ["C", 0.8333, 0.5, 0.4803], ["C", 0.0, 0.8333, 0.4803], ["C", 0.0, 0.3333, 0.4803], ["Si", 0.1667, 0.6667, 0.4386], ["Si", 0.3333, 0.0, 0.4386], ["Si", 0.1667, 0.1667, 0.4386], ["Si", 0.3333, 0.5, 0.4386], ["Si", 0.5, 0.8333, 0.4386], ["Si", 0.5, 0.3333, 0.4386], ["Si", 0.6667, 0.6667, 0.4386], ["Si", 0.8333, 0.0, 0.4386], ["Si", 0.6667, 0.1667, 0.4386], ["Si", 0.8333, 0.5, 0.4386], ["Si", 0.0, 0.8333, 0.4386], ["Si", 0.0, 0.3333, 0.4386], ["C", 1.0, 0.5, 0.4248], ["C", 0.1667, 0.8333, 0.4248], ["C", 0.0, 0.0, 0.4248], ["C", 0.1667, 0.3333, 0.4248], ["C", 0.3333, 0.6667, 0.4248], ["C", 0.3333, 0.1667, 0.4248], ["C", 0.5, 0.5, 0.4248], ["C", 0.6667, 0.8333, 0.4248], ["C", 0.5, 1.0, 0.4248], ["C", 0.6667, 0.3333, 0.4248], ["C", 0.8333, 0.6667, 0.4248], ["C", 0.8333, 0.1667, 0.4248], ["Si", 1.0, 0.5, 0.383], ["Si", 0.1667, 0.8333, 0.383], ["Si", 0.0, 0.0, 0.383], ["Si", 0.1667, 0.3333, 0.383], ["Si", 0.3333, 0.6667, 0.383], ["Si", 0.3333, 0.1667, 0.383], ["Si", 0.5, 0.5, 0.383], ["Si", 0.6667, 0.8333, 0.383], ["Si", 0.5, 1.0, 0.383], ["Si", 0.6667, 0.3333, 0.383], ["Si", 0.8333, 0.6667, 0.383], ["Si", 0.8333, 0.1667, 0.383], ["C", 0.1667, 0.6667, 0.3691], ["C", 0.3333, 0.0, 0.3691], ["C", 0.1667, 0.1667, 0.3691], ["C", 0.3333, 0.5, 0.3691], ["C", 0.5, 0.8333, 0.3691], ["C", 0.5, 0.3333, 0.3691], ["C", 0.6667, 0.6667, 0.3691], ["C", 0.8333, 0.0, 0.3691], ["C", 0.6667, 0.1667, 0.3691], ["C", 0.8333, 0.5, 0.3691], ["C", 0.0, 0.8333, 0.3691], ["C", 0.0, 0.3333, 0.3691], ["H", 0.1667, 0.6667, 0.3454], ["H", 0.3333, 0.0, 0.3454], ["H", 0.1667, 0.1667, 0.3454], ["H", 0.3333, 0.5, 0.3454], ["H", 0.5, 0.8333, 0.3454], ["H", 0.5, 0.3333, 0.3454], ["H", 0.6667, 0.6667, 0.3454], ["H", 0.8333, 0.0, 0.3454], ["H", 0.6667, 0.1667, 0.3454], ["H", 0.8333, 0.5, 0.3454], ["H", 0.0, 0.8333, 0.3454], ["H", 0.0, 0.3333, 0.3454], ["Si", 0.9945, 0.4982, 0.9977], ["Si", 0.1673, 0.8351, 0.0006], ["Si", 0.0011, 0.9984, 0.0003], ["Si", 0.1635, 0.3297, 0.9988], ["Si", 0.3306, 0.6668, 0.9989], ["Si", 0.3348, 0.1714, 0.0006], ["Si", 0.4989, 0.5015, 0.0026], ["Si", 0.6667, 0.8346, 0.9995], ["Si", 0.5019, 0.0027, 0.9999], ["Si", 0.6682, 0.3395, 0.9985], ["Si", 0.8336, 0.669, 0.9997], ["Si", 0.8315, 0.1655, 0.0009], ["C", 0.1635, 0.6656, 0.0127], ["C", 0.3351, 0.0027, 0.0138], ["C", 0.1669, 0.167, 0.014], ["C", 0.329, 0.4987, 0.0133], ["C", 0.4998, 0.8345, 0.0129], ["C", 0.501, 0.3351, 0.0142], ["C", 0.6673, 0.6693, 0.0143], ["C", 0.8331, 0.9991, 0.0141], ["C", 0.6667, 0.1698, 0.0131], ["C", 0.8333, 0.5028, 0.0136], ["C", 0.0003, 0.833, 0.0138], ["C", 0.9994, 0.334, 0.0129], ["Si", 0.1654, 0.6659, 0.055], ["Si", 0.3338, 0.0005, 0.0557], ["Si", 0.1667, 0.1669, 0.0556], ["Si", 0.3315, 0.4992, 0.0554], ["Si", 0.5001, 0.8336, 0.0552], ["Si", 0.5005, 0.3333, 0.0557], ["Si", 0.6673, 0.6675, 0.0558], ["Si", 0.8331, 0.9994, 0.0556], ["Si", 0.6667, 0.1675, 0.0553], ["Si", 0.8334, 0.5006, 0.0552], ["Si", 0.9998, 0.8329, 0.0556], ["Si", 0.0003, 0.3338, 0.0551], ["C", 0.1667, 0.5, 0.0694], ["C", 0.3333, 0.8333, 0.0694], ["C", 0.1667, 1.0, 0.0694], ["C", 0.3333, 0.3333, 0.0694], ["C", 0.5, 0.6667, 0.0694], ["C", 0.5, 0.1667, 0.0694], ["C", 0.6667, 0.5, 0.0694], ["C", 0.8333, 0.8333, 0.0694], ["C", 0.6667, 1.0, 0.0694], ["C", 0.8333, 0.3333, 0.0694], ["C", 0.0, 0.6667, 0.0694], ["C", 0.0, 0.1667, 0.0694], ["Si", 0.1667, 0.5, 0.1113], ["Si", 0.3333, 0.8333, 0.1113], ["Si", 0.1667, 1.0, 0.1113], ["Si", 0.3333, 0.3333, 0.1113], ["Si", 0.5, 0.6667, 0.1113], ["Si", 0.5, 0.1667, 0.1113], ["Si", 0.6667, 0.5, 0.1113], ["Si", 0.8333, 0.8333, 0.1113], ["Si", 0.6667, 1.0, 0.1113], ["Si", 0.8333, 0.3333, 0.1113], ["Si", 0.0, 0.6667, 0.1113], ["Si", 0.0, 0.1667, 0.1113], ["C", 0.1667, 0.6667, 0.1252], ["C", 0.3333, 0.0, 0.1252], ["C", 0.1667, 0.1667, 0.1252], ["C", 0.3333, 0.5, 0.1252], ["C", 0.5, 0.8333, 0.1252], ["C", 0.5, 0.3333, 0.1252], ["C", 0.6667, 0.6667, 0.1252], ["C", 0.8333, 0.0, 0.1252], ["C", 0.6667, 0.1667, 0.1252], ["C", 0.8333, 0.5, 0.1252], ["C", 0.0, 0.8333, 0.1252], ["C", 0.0, 0.3333, 0.1252], ["Si", 0.1667, 0.6667, 0.1669], ["Si", 0.3333, 0.0, 0.1669], ["Si", 0.1667, 0.1667, 0.1669], ["Si", 0.3333, 0.5, 0.1669], ["Si", 0.5, 0.8333, 0.1669], ["Si", 0.5, 0.3333, 0.1669], ["Si", 0.6667, 0.6667, 0.1669], ["Si", 0.8333, 0.0, 0.1669], ["Si", 0.6667, 0.1667, 0.1669], ["Si", 0.8333, 0.5, 0.1669], ["Si", 0.0, 0.8333, 0.1669], ["Si", 0.0, 0.3333, 0.1669], ["C", 1.0, 0.5, 0.1807], ["C", 0.1667, 0.8333, 0.1807], ["C", 0.0, 0.0, 0.1807], ["C", 0.1667, 0.3333, 0.1807], ["C", 0.3333, 0.6667, 0.1807], ["C", 0.3333, 0.1667, 0.1807], ["C", 0.5, 0.5, 0.1807], ["C", 0.6667, 0.8333, 0.1807], ["C", 0.5, 1.0, 0.1807], ["C", 0.6667, 0.3333, 0.1807], ["C", 0.8333, 0.6667, 0.1807], ["C", 0.8333, 0.1667, 0.1807], ["Si", 1.0, 0.5, 0.2225], ["Si", 0.1667, 0.8333, 0.2225], ["Si", 0.0, 0.0, 0.2225], ["Si", 0.1667, 0.3333, 0.2225], ["Si", 0.3333, 0.6667, 0.2225], ["Si", 0.3333, 0.1667, 0.2225], ["Si", 0.5, 0.5, 0.2225], ["Si", 0.6667, 0.8333, 0.2225], ["Si", 0.5, 1.0, 0.2225], ["Si", 0.6667, 0.3333, 0.2225], ["Si", 0.8333, 0.6667, 0.2225], ["Si", 0.8333, 0.1667, 0.2225], ["C", 0.1667, 0.6667, 0.2365], ["C", 0.3333, 0.0, 0.2365], ["C", 0.1667, 0.1667, 0.2365], ["C", 0.3333, 0.5, 0.2365], ["C", 0.5, 0.8333, 0.2365], ["C", 0.5, 0.3333, 0.2365], ["C", 0.6667, 0.6667, 0.2365], ["C", 0.8333, 0.0, 0.2365], ["C", 0.6667, 0.1667, 0.2365], ["C", 0.8333, 0.5, 0.2365], ["C", 0.0, 0.8333, 0.2365], ["C", 0.0, 0.3333, 0.2365], ["H", 0.1667, 0.6667, 0.2601], ["H", 0.3333, 0.0, 0.2601], ["H", 0.1667, 0.1667, 0.2601], ["H", 0.3333, 0.5, 0.2601], ["H", 0.5, 0.8333, 0.2601], ["H", 0.5, 0.3333, 0.2601], ["H", 0.6667, 0.6667, 0.2601], ["H", 0.8333, 0.0, 0.2601], ["H", 0.6667, 0.1667, 0.2601], ["H", 0.8333, 0.5, 0.2601], ["H", 0.0, 0.8333, 0.2601], ["H", 0.0, 0.3333, 0.2601], ["O", 0.5108, 0.4961, 0.7455], ["O", 0.2944, 0.9857, 0.9138], ["Y", 0.8025, 0.4861, 0.8029], ["Y", 0.3222, 0.0658, 0.8693], ["Al", 0.3407, 0.3383, 0.6568], ["O", 0.2992, 0.5124, 0.9098], ["O", 0.1037, 0.614, 0.7308], ["Y", 0.6564, 0.479, 0.8802], ["Y", 0.9877, 0.1323, 0.7928], ["O", 0.9854, 0.3345, 0.8718], ["O", 0.8219, 0.6535, 0.6404], ["O", 0.3435, 0.1733, 0.9638], ["Al", 0.8225, 0.4198, 0.9374], ["Al", 0.9843, 0.1443, 0.9493], ["O", 0.3061, 0.5985, 0.7863], ["Y", 0.3634, 0.4061, 0.7847], ["O", 0.1931, 0.0281, 0.8252], ["Y", 0.0437, 0.5708, 0.8707], ["O", 0.9592, 0.7002, 0.692], ["Al", 0.66, 0.6621, 0.9493], ["O", 0.5075, 0.5129, 0.9666], ["O", 0.2294, 0.5927, 0.8434], ["O", 0.4769, 0.8097, 0.9091], ["O", 0.6751, 0.8246, 0.6413], ["O", 0.4308, 0.2923, 0.8891], ["Y", 0.4339, 0.649, 0.8726], ["O", 0.3166, 0.657, 0.6427], ["O", 0.1327, 0.3059, 0.7576], ["O", 0.5841, 0.598, 0.8551], ["O", 0.9296, 0.927, 0.716], ["O", 0.7312, 0.0799, 0.8689], ["Al", 0.0319, 0.8744, 0.8438], ["O", 0.729, 0.3224, 0.7658], ["O", 0.0626, 0.9565, 0.8811], ["O", 0.6784, 0.7967, 0.7719], ["O", 0.8825, 0.6948, 0.8345], ["Al", 0.7993, 0.268, 0.8758], ["O", 0.9983, 0.4639, 0.7972], ["O", 0.8508, 0.3667, 0.7007], ["Al", 0.1603, 0.4816, 0.811], ["O", 0.9989, 0.1818, 0.6953], ["O", 0.3462, 0.3436, 0.695], ["O", 0.5174, 0.9513, 0.7587], ["O", 0.841, 0.6434, 0.7626], ["O", 0.5992, 0.5849, 0.915], ["O", 0.9192, 0.9662, 0.8331], ["Y", 0.3119, 0.81, 0.8191], ["O", 0.1712, 0.3189, 0.6419], ["Y", 0.7668, 0.4939, 0.6772], ["Y", 0.3758, 0.3786, 0.9291], ["O", 0.5363, 0.173, 0.7008], ["O", 0.8257, 0.6796, 0.963], ["Y", 0.7087, 0.7554, 0.8224], ["O", 0.4972, 0.0098, 0.9627], ["O", 0.9972, 0.0139, 0.6427], ["O", 0.9736, 0.487, 0.9619], ["O", 0.9025, 0.08, 0.9153], ["O", 0.1626, 0.6797, 0.9104], ["O", 0.1659, 0.3193, 0.8169], ["O", 0.1825, 0.8601, 0.9644], ["Al", 0.6223, 0.0064, 0.8372], ["O", 0.1566, 0.8008, 0.8522], ["O", 0.4837, 0.4877, 0.6409], ["Y", 0.8399, 0.8132, 0.673], ["O", 0.6703, 0.3228, 0.6425], ["O", 0.7371, 0.0474, 0.8059], ["Y", 0.1657, 0.1644, 0.727], ["Al", 0.4791, 0.5195, 0.709], ["Y", 0.0551, 0.8018, 0.9218], ["Al", 0.3085, 0.6705, 0.9262], ["Y", 0.0336, 0.8, 0.7375], ["O", 0.9887, 0.4998, 0.6426], ["O", 0.7453, 0.2623, 0.913], ["Al", 0.8522, 0.0362, 0.7161], ["O", 0.6754, 0.3543, 0.9627], ["O", 0.0033, 0.0031, 0.9642], ["Al", 0.6704, 0.6279, 0.7633], ["O", 0.8586, 0.1727, 0.6403], ["O", 0.3347, 0.8278, 0.6957], ["Y", 0.6645, 0.0137, 0.9265], ["O", 0.0671, 0.0085, 0.7688], ["O", 0.8332, 0.1514, 0.9646], ["O", 0.4076, 0.6341, 0.7093], ["O", 0.7689, 0.3843, 0.8524], ["Y", 0.9485, 0.3877, 0.7454], ["O", 0.6081, 0.5354, 0.7982], ["O", 0.8338, 0.0968, 0.7509], ["Y", 0.7056, 0.1723, 0.6747], ["Y", 0.5233, 0.1608, 0.7483], ["Y", 0.3359, 0.016, 0.6765], ["Al", 0.2202, 0.0243, 0.7872], ["Y", 0.1268, 0.6465, 0.6769], ["O", 0.2277, 0.0077, 0.7169], ["Y", 0.9755, 0.1184, 0.8708], ["O", 0.3268, 0.6671, 0.9637], ["O", 0.5317, 0.8156, 0.836], ["O", 0.8695, 0.5581, 0.9084], ["Y", 0.4971, 0.791, 0.6726], ["O", 0.175, 0.837, 0.644], ["O", 0.7016, 0.9724, 0.6938], ["Al", 0.6768, 0.9633, 0.771], ["O", 0.5114, 0.9991, 0.6444], ["O", 0.6523, 0.61, 0.6931], ["O", 0.3558, 0.1949, 0.7722], ["O", 0.3306, 0.1788, 0.6422], ["Al", 0.3427, 0.0174, 0.95], ["O", 0.1496, 0.3025, 0.9618], ["O", 0.469, 0.0284, 0.8385], ["Al", 0.0069, 0.1747, 0.6572], ["O", 0.231, 0.8679, 0.7773], ["O", 0.6663, 0.825, 0.9624], ["Y", 0.3307, 0.7311, 0.7432]]}, "definitions": "The barrier for holes is the channel's valence edge less the insulator's, and that for electrons is the insulator's conduction edge less the channel's. By our own rule, the glass's valence edge passes over one filled level for every 20 anions, which in oxides usually puts it 0.2 to 0.7 eV under the highest, and with nitrogen can put it further. Its conduction edge passes over up to as many empty levels that are spread over fewer than ten atoms.", "run_times": ["r²SCAN and HSE06 on the channel's crystal (8 atoms): 8 s on 16 vCPUs (Intel Xeon).", "melt, quench and vibrations of the glass with PET-MAD, 6 runs (105 atoms): 1,989 to 2,184 s each on 4 vCPUs (AMD EPYC).", "r²SCAN relaxation of the glass in the DFT code, 6 runs (105 atoms): 94 to 702 s each on 16 vCPUs (AMD EPYC, Intel Xeon).", "levels of the glass in the DFT code, once with HSE06 and twice with dielectric-dependent PBE0, 6 runs (105 atoms): 182 to 399 s each on 16 vCPUs (AMD EPYC, Intel Xeon).", "melt and quench of the insulator on the channel with PET-MAD, 10 runs (280 atoms): 709 to 1,714 s each on 16 vCPUs (AMD EPYC, Intel Xeon).", "r²SCAN relaxation of the stack in the DFT code, 10 runs (376 atoms): 167 to 367 s each on 16 vCPUs (AMD EPYC)."]}